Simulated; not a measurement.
{"formula": "Cs3BAs2", "space_group": "C2/c", "property": "phonon spectrum", "method": {"name": "harmonic phonons by finite displacements in r²SCAN+rVV10", "program": "The DFT code for the forces and phonopy 4.13 for the interpolation, with our own scripts for the force constants and sums", "known_error": "In our tests of r²SCAN on insulators without moments, the highest optical frequency at Γ, without any longitudinal shift, was typically 1.3% from the measured one (91 crystals) and the entropy at 298 K 1.2% (62), with nine in ten within about 6 and 4%, but one soft polar mode was 30% too low."}, "notes": ["The force constants are from frozen waves at 6 distinct wavevectors, on a superlattice that is at least 13 Å across.", "The LO–TO splitting is from Born charges and ε∞ found by perturbation theory with r²SCAN.", "The optical frequencies at Γ are without the shift of the longitudinal modes.", "The sums over the modes are given whether or not the crystal survives to each temperature, and leave out anharmonicity and thermal expansion.", "An instability between the calculated wavevectors could be missed, as could a weak one to a uniform strain.", "The Debye temperature is that of a Debye spectrum with the same mean frequency, and can lie far from the usual one, which rests on the sound waves.", "The dispersion's lines are in the reciprocal axes of the conventional cell, and run from Γ up to the wave that doubles the primitive cell. A point with * is interpolated, which is least sure for the lowest branches, and can make a real mode imaginary. At ζ = 0 the longitudinal modes have their shift for that direction.", "Wavevectors q are in the reciprocal axes of the conventional cell.", "The remaining notes are on the crystal's structure and ground state.", "The gap in r²SCAN+rVV10 is typically 20 to 30% too narrow, by our tests."], "values": {"has_imaginary_modes": false, "highest_frequency_cm-1": 1025, "optical_frequencies_at_gamma_cm-1": [36, 37, 37, 39, 40, 43, 47, 50, 53, 54, 54, 57, 59, 64, 69, 69, 71, 74, 74, 83, 85, 87, 88, 91, 93, 295, 295, 328, 329, 339, 341, 998, 1000], "highest_longitudinal_frequency_at_gamma_cm-1": 1025, "frequencies_at_zone_boundary_cm-1": {"q = (0, 0, 1/2)": [21, 21, 27, 27, 37, 37, 40, 40, 43, 43, 44, 44, 56, 56, 60, 60, 63, 63, 68, 68, 75, 75, 88, 88, 91, 91, 99, 99, 295, 295, 329, 329, 342, 342, 1005, 1005], "q = (1/2, 1/2, 0)": [24, 27, 30, 30, 36, 37, 41, 43, 45, 46, 51, 52, 55, 56, 60, 61, 63, 67, 69, 70, 72, 73, 80, 87, 89, 91, 92, 99, 295, 295, 329, 330, 341, 341, 1004, 1005], "q = (1/2, 1/2, 1/2)": [27, 28, 29, 33, 38, 39, 40, 41, 42, 43, 46, 51, 54, 55, 59, 62, 63, 68, 69, 73, 77, 80, 84, 85, 88, 89, 90, 92, 295, 296, 328, 330, 339, 344, 1000, 1014], "q = (1, 0, 0)": [30, 33, 34, 36, 40, 41, 41, 43, 47, 47, 50, 50, 54, 55, 56, 57, 64, 64, 69, 71, 77, 79, 80, 81, 84, 90, 92, 94, 295, 296, 328, 332, 338, 341, 1002, 1005], "q = (1, 0, 1/2)": [33, 33, 34, 34, 40, 40, 41, 41, 45, 45, 51, 51, 57, 57, 61, 61, 65, 65, 70, 70, 79, 79, 82, 82, 87, 87, 89, 89, 296, 296, 330, 330, 341, 341, 1007, 1007]}, "dispersion_cm-1": {"(ζ, 0, 0)": {"ζ = 0": [0, 0, 0, 36, 37, 37, 40, 40, 43, 47, 50, 53, 54, 54, 59, 60, 64, 69, 69, 71, 74, 77, 84, 85, 87, 91, 93, 105, 295, 295, 328, 329, 339, 344, 1000, 1010], "ζ = 1/2*": [24, 25, 32, 34, 38, 39, 41, 41, 43, 43, 48, 54, 55, 57, 60, 60, 65, 66, 67, 69, 76, 76, 81, 83, 87, 90, 93, 98, 295, 296, 329, 330, 339, 341, 1004, 1007], "ζ = 1": [30, 33, 34, 36, 40, 41, 41, 43, 47, 47, 50, 50, 54, 55, 56, 57, 64, 64, 69, 71, 77, 79, 80, 81, 84, 90, 92, 94, 295, 296, 328, 332, 338, 341, 1002, 1005]}, "(0, ζ, 0)": {"ζ = 0": [0, 0, 0, 36, 37, 37, 39, 40, 43, 47, 50, 53, 54, 55, 57, 59, 64, 69, 69, 74, 74, 75, 83, 85, 87, 88, 93, 111, 295, 295, 328, 335, 339, 341, 998, 1000], "ζ = 1/2*": [20, 23, 35, 36, 37, 41, 41, 42, 44, 46, 49, 49, 52, 52, 57, 61, 63, 67, 70, 72, 73, 77, 82, 83, 86, 91, 92, 105, 295, 296, 328, 333, 339, 342, 1000, 1003], "ζ = 1": [30, 33, 34, 36, 40, 41, 41, 43, 47, 47, 50, 50, 54, 55, 56, 57, 64, 64, 69, 71, 77, 79, 80, 81, 84, 90, 92, 94, 295, 296, 328, 332, 338, 341, 1002, 1005]}, "(0, 0, ζ)": {"ζ = 0": [0, 0, 0, 36, 37, 37, 39, 40, 43, 47, 50, 53, 54, 54, 57, 59, 64, 69, 69, 71, 74, 75, 85, 87, 88, 91, 93, 107, 295, 295, 328, 329, 339, 344, 1000, 1008], "ζ = 1/4*": [12, 13, 23, 31, 35, 38, 39, 40, 42, 44, 45, 55, 56, 56, 58, 59, 64, 66, 68, 69, 75, 75, 87, 87, 89, 92, 94, 104, 295, 295, 328, 329, 340, 344, 1002, 1007], "ζ = 1/2": [21, 21, 27, 27, 37, 37, 40, 40, 43, 43, 44, 44, 56, 56, 60, 60, 63, 63, 68, 68, 75, 75, 88, 88, 91, 91, 99, 99, 295, 295, 329, 329, 342, 342, 1005, 1005]}}, "density_of_states": {"bin_width_cm-1": 100, "percent_of_modes": [77, 1, 6, 11, 0, 0, 0, 0, 0, 1, 5]}, "mean_frequency_cm-1": 155, "mean_frequency_by_element_cm-1": {"Cs": 54, "B": 531, "As": 119}, "debye_temperature_of_the_mean_frequency_K": 298, "widest_gap_cm-1": 652, "branch_groups": [{"branches": 28, "range_cm-1": [0, 111], "kinetic_energy_percent": {"Cs": 64, "As": 35}}, {"branches": 2, "range_cm-1": [294, 297], "kinetic_energy_percent": {"As": 98}}, {"branches": 4, "range_cm-1": [328, 346], "kinetic_energy_percent": {"B": 96}}, {"branches": 2, "range_cm-1": [998, 1025], "kinetic_energy_percent": {"B": 93}}], "zero_point_energy_meV_per_atom": 28.9, "vibrational_free_energy_meV_per_atom": {"50 K": 26, "100 K": 16, "200 K": -18, "298 K": -63, "600 K": -242, "1000 K": -538}, "vibrational_entropy_J_per_K_mol_atoms": {"50 K": 13.0, "100 K": 25.0, "200 K": 39.3, "298 K": 48.2, "600 K": 64.7, "1000 K": 77.2}, "isochoric_heat_capacity_J_per_K_mol_atoms": {"50 K": 15.2, "100 K": 19.1, "200 K": 21.8, "298 K": 22.9, "600 K": 24.2, "1000 K": 24.6}, "isochoric_specific_heat_at_298_K_J_per_g_K": 0.246, "mean_on_site_force_constant_N_per_m": {"Cs": 27, "B": 246, "As": 138}, "rms_displacement_along_one_axis_at_298_K_Å": {"Cs": 0.18, "B": 0.145, "As": 0.17}, "rms_displacement_along_one_axis_at_0_K_Å": {"Cs": 0.053, "B": 0.069, "As": 0.057}, "rms_displacement_by_axis_at_298_K_Å": {"Cs": {"a": 0.194, "b": 0.172, "c": 0.184}, "B": {"a": 0.144, "b": 0.148, "c": 0.142}, "As": {"a": 0.155, "b": 0.188, "c": 0.152}}}, "structure": {"cell": {"a": 9.971, "b": 9.782, "c": 10.051, "beta": 110.31}, "sites": [["Cs", "4e", 0, 0.1546, 0.25], ["Cs", "8f", 0.2035, 0.4476, 0.9826], ["B", "4e", 0, 0.787, 0.25], ["As", "8f", 0.122, 0.2152, 0.645]], "relaxed_in": "r²SCAN+rVV10", "starting_structure": "a calculated one from the Materials Project"}, "ground_state": {"method": "r²SCAN+rVV10", "program": "dft", "energy_above_hull_meV_per_atom": 0, "magnetic_order": "none"}, "notes_on_the_results": {"notes": ["The zone's boundary is listed only where a wave doubles the cell. The softest mode there has 70% of its kinetic energy on Cs and 28% on As."]}, "run_times": {"this_property": ["r²SCAN+rVV10 single point (12 atoms, 64 k-points): 22 s on 4 vCPUs (AMD EPYC).", "r²SCAN+rVV10 single point, 84 runs: from 11 s (12 atoms, 64 k-points) to 31 s (24 atoms, 32 k-points) on 16 vCPUs (AMD EPYC), summing to 33 min.", "r²SCAN DFPT permittivity and Born charges with their ground state (12 atoms, 36 k-points, further k-points of its own for the field's response): 29 s on 16 vCPUs (AMD EPYC).", "phonopy, phonon spectrum and thermal properties from given force constants (12 atoms): 5 s on 4 vCPUs (Intel Xeon).", "phonopy, phonon density of states from given force constants (12 atoms): 2 s on 4 vCPUs (Intel Xeon).", "phonopy, phonon dispersion from given force constants (12 atoms): 2 s on 4 vCPUs (Intel Xeon).", "Together these used 9.0 vCPU-hours."]}}